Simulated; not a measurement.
{"formula": "BiSbO3", "space_group": "Pnnm", "property": "refractive index and optical absorption", "method": {"name": "r²SCAN with spin–orbit coupling, by independent particles, with the shift that would give HSE06's gap without the coupling, and without excitons, local fields or phonons", "program": "dft", "known_error": "In our tests it missed 15 measured gaps of compounds of Tl, Pb or Bi by 0.4 eV on average, mostly too low, and eight refractive indices were 4% too high."}, "notes": ["Each transition is smeared by 0.1 eV, which limits how well an onset is placed.", "Local fields would lower the index and the absorption most for light polarised perpendicular to its layers. In our tests on four layered semiconductors, that index less the one within the layers was 0.2 to 0.6 too high, so a large birefringence may be half the real one, and a small one many times too small or of the wrong sign.", "The remaining notes are on the crystal's structure and ground state.", "Without spin–orbit coupling, a wide gap in r²SCAN+rVV10 of an oxide of Bi is typically within about 10% of the measured edge of absorption.", "With spin–orbit coupling a gap in r²SCAN+rVV10 is usually too narrow, so it needn't be nearer the real one than the gap without."], "caution": "The crystal's structure or ground state is in some doubt; see the notes after the results.", "structure": {"cell": {"a": 5.78, "b": 14.2, "c": 4.263}, "sites": [["Bi", "4g", 0.237, 0.0923, 0], ["Sb", "4g", 0.1883, 0.3554, 0], ["O", "4g", 0.0896, 0.2257, 0], ["O", "4g", 0.1383, 0.5984, 0], ["O", "4g", 0.4032, 0.8751, 0]], "relaxed_in": "r²SCAN+rVV10", "starting_structure": "a guess, made by putting other elements into another crystal's structure, and relaxing or resizing it with learned potentials"}, "values": {"refractive_index_at_long_wavelengths": 2.26, "electronic_permittivity": 5.12, "refractive_index_at_589_nm": 2.38, "refractive_index_at_589_nm_by_polarisation": {"along a": 2.3, "along b": 2.3, "along c": 2.53}, "birefringence_at_long_wavelengths": 0.178, "birefringence_at_589_nm": 0.228, "abbe_number": 14, "onset_of_direct_absorption_at_1_per_μm_eV": 3.5, "onset_above_band_gap_eV": 0.02, "onset_of_direct_absorption_at_10_per_μm_eV": 3.7, "direct_absorption_at_589_nm_per_μm": 0, "efficiency_of_an_ideal_solar_cell_0.5_μm_thick_by_direct_absorption_percent": 1.2}, "ground_state": {"method": "r²SCAN+rVV10", "program": "dft", "energy_above_hull_meV_per_atom": 89, "magnetic_order": "none"}, "notes_on_the_results": {"notes": ["Every transition is moved up by 0.59 eV, which without the coupling would make the least direct gap 3.81 eV, as in HSE06. The coupling narrows r²SCAN's least direct gap by 0.31 eV, to 2.91 eV, which the shift makes 3.50 eV. It narrows r²SCAN's band gap by 0.33 eV, and the same change turns the 3.80 eV in HSE06 into 3.48 eV.", "Some polarisation reaches 1 per μm at 3.50 eV, and at 3.64 eV all of them do, a spread of 0.14 eV. By axis, it is first reached at 3.64 eV along a, 3.50 eV along b and 3.50 eV along c.", "Up to 10 eV, the mean ε₂, smoothed, has peaks of 5.4 at 4.5 eV, 6.5 at 5.2 eV and 6.5 at 5.9 eV.", "Without the coupling, by the same functional and shift, absorption would reach 1 per μm at 3.81 eV, which is 0.01 eV above its band gap of 3.80 eV; the spread between polarisations would be 0.11 eV; the index at 589 nm would be 2.34; the Abbe number would be 16.0; a film's efficiency would be 0.2%.", "The remaining notes are on the crystal's structure and ground state.", "The crystal's relaxation began in space group P2_1/c with 20 atoms in the primitive cell, and ended within 0.03 Å of the higher symmetry of space group Pnnm.", "Learned potentials relaxed some other structures of this formula and put them higher, and DFT didn't calculate them, so one may still be lower."]}, "run_times": {"this_property": ["r²SCAN single point (20 atoms, 24 k-points): 15 s on 4 vCPUs (AMD EPYC).", "r²SCAN single point (20 atoms, 112 k-points): 13 s on 16 vCPUs (AMD EPYC).", "r²SCAN single point with band energies, 3 runs (20 atoms, 24 k-points): from 12 s (bands at 35 k-points) to 15 s (bands at 80 k-points) on 16 vCPUs (AMD EPYC), summing to 39 s.", "HSE06 single point with band energies (20 atoms, 18 k-points, bands at 9 k-points): 34 s on 16 vCPUs (AMD EPYC).", "r²SCAN+SOC single point with band energies (20 atoms, 24 k-points, with a search for the band edges over many further k-points): 17 s on 16 vCPUs (AMD EPYC).", "r²SCAN+SOC single point with independent-particle optics (20 atoms, 96 k-points, 768-point k-mesh for the optics, 140 empty bands): 40 min on 32 vCPUs (AMD EPYC).", "r²SCAN single point with independent-particle optics (20 atoms, 96 k-points, 768-point k-mesh for the optics, 70 empty bands): 2.7 min on 16 vCPUs (AMD EPYC).", "r²SCAN single point with independent-particle optics (20 atoms, 60 k-points, 70 empty bands): 16 min on 4 vCPUs (AMD EPYC).", "Together these used 24 vCPU-hours."]}}